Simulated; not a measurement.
{"conductor": "CoSi2 (fluorite)", "boundary": "Σ21 (4-21)[11-2] symmetric tilt boundary", "disorientation_deg": 44.4, "series": ["The resistance of grain boundaries in CoSi2 (fluorite): symmetric tilt about [11-2]", "The resistance of the Σ21 (4-21)[11-2] symmetric tilt boundary in cubic conductors"], "method": "Landauer transmission at zero bias between two semi-infinite perfect crystals, from plane-wave PAW DFT in our DFT code, in r²SCAN, PBEsol and LAK (the meta-GGA of Lebeda, Aschebrock and Kümmel), all on one structure. The junction's potential comes from a slab of 282 atoms, with about 15 Å or more of each crystal, k-points that span 57 Å or more, Fermi–Dirac occupations at 300 K and no search for lower electronic states. Each crystal's potential comes from a bulk run of its own. The plane waves fade out smoothly around 510 eV in r²SCAN, 390 eV in PBEsol and 570 eV in LAK. The conductance per area, G, is averaged over the electrons' energies at 300 K, with the atoms at rest, and is summed over 368 inequivalent k-points in r²SCAN, which the program refined. With G₁ and G₂ the perfect crystals' ballistic conductances, the specific resistance is 1/G − (1/G₁ + 1/G₂)/2, a formula that takes the arriving electrons' directions to be randomised. 1 fΩ m² is 10⁻¹⁵ Ω m². In r²SCAN, PBEsol and LAK we left out the program's second self-consistent run, at 300 K and on refined k-points.", "structure_found_by": "The clean boundary is flat, ordered and at 0 K. 875 trials on interatomic potentials, ranked by the learned potential PET-MAD, proposed its forms, at the crystal's own composition. r²SCAN relaxed the best in a periodic bicrystal, whose boundaries are about 12 Å apart, and this is the lowest that ended soundly, or the simplest that ties with it. It was then set between two perfect crystals at r²SCAN's lattice, which were held at the offset of that bicrystal's grains, and r²SCAN relaxed the 25 Å between them again, in a slab with about 7 Å or more of each.", "tests": "On 15 ordered grain boundaries in 11 conductors, 25 Å of each crystal in the slab changed the resistance by at most 0.5%. Relaxing a region about 10 Å thicker around each of those boundaries changed its resistance by at most 2%. As a second code, SIESTA with TBtrans repeated 200 of our smaller ordered boundaries in PBEsol, on the same structures and by the same formula. Of those, 95 had a guest, and 183 were drawn at random. It gave no result on 2 more. Our DFT code's whole resistance differed from SIESTA's by a median 1.3%, and by at most 20%.", "lab_check": "We found no usable measurement of the resistance of a boundary or fault in such a compound. On elemental metals' clean boundaries this method missed its lab check, as in earlier studies, since real polycrystals resisted up to several times as much.", "doubts": ["Some of these results are doubtful; see the notes after them."], "results": {"r²SCAN": {"specific_resistance_fOhm_m2": 1.72, "conductance_per_fOhm_m2": 0.3376, "perfect_crystal's_ballistic_conductance_per_fOhm_m2": 0.803, "percent_of_channels_reflected": 58.0, "program's_estimate_of_the_k_sum's_error_in_the_conductance_percent": 0.6}, "PBEsol": {"specific_resistance_fOhm_m2": 1.63, "conductance_per_fOhm_m2": 0.3491, "perfect_crystal's_ballistic_conductance_per_fOhm_m2": 0.811, "percent_of_channels_reflected": 56.9, "program's_estimate_of_the_k_sum's_error_in_the_conductance_percent": 0.6}, "LAK": {"specific_resistance_fOhm_m2": 1.8, "conductance_per_fOhm_m2": 0.3274, "perfect_crystal's_ballistic_conductance_per_fOhm_m2": 0.796, "percent_of_channels_reflected": 58.9, "program's_estimate_of_the_k_sum's_error_in_the_conductance_percent": 0.7}}, "range_across_methods_as_percent_of_their_mean": 9.8, "resistivity_that_one_such_boundary_across_a_line_every_10_nm_would_add_uOhm_cm": {"r²SCAN": 17.2, "PBEsol": 16.3, "LAK": 18.0}, "copper_calculated_likewise": {"boundary": "Σ5 (210)[001] symmetric tilt boundary", "specific_resistance_fOhm_m2": {"r²SCAN": 0.142, "PBEsol": 0.14, "LAK": 0.146}, "this_boundary's_over_that": {"r²SCAN": 12, "PBEsol": 12, "LAK": 12}}, "the_boundary": {"about": "In r²SCAN, for the clean boundary in the periodic bicrystal. A bond joins unlike atoms within 2.88 Å. An atom is disturbed if its neighbours lie, as a root mean square, over a tenth of the shortest bond from their places in either grain. The grains are distorted even in their middles, so the bicrystal's two boundaries interact. ", "lattice_constants_A": [5.316, 5.316, 5.316], "energy_J_m2": 1.268, "excess_volume_A3_per_A2": 0.23, "repeat's_area_A2": 64.7, "the_boundary's_plane_is": "no mirror or glide plane", "disturbed_atoms_per_nm2": 49.4, "net_bonds_missing_per_nm2": 3.1, "shortest_distances_A": {"bicrystal": {"Co–Co": 2.7, "Co–Si": 2.16, "Si–Si": 2.29}, "bulk": {"Co–Co": 3.76, "Co–Si": 2.3, "Si–Si": 2.66}}}, "its_electrons": {"method": "r²SCAN", "percent_reflected_at_0.15_eV_below_the_Fermi_level_at_it_and_0.15_eV_above": [57, 58, 59], "least_and_most_Bader_charge_e": {"between_the_crystals": {"Co": [-1.3, -0.48], "Si": [0.25, 0.69]}, "in_the_lower_crystal": {"Si": 0.58, "Co": -1.16}}}, "structure": {"repeat_in_the_plane_A": [[6.5102, 0.0, 0.0], [0.0, 9.9445, 0.0]], "lower_crystal": {"fills_the_heights_below_A": 0.08, "vectors_A": [[-6.5102, 0.0, 0.0], [0.0, -9.9445, 0.0], [1.085, -3.5516, 0.58]], "atoms_A": [["Co", 4.883, -3.928, 3.705], ["Si", 4.883, -1.797, 4.575], ["Si", 4.883, 2.465, 6.315]]}, "atoms_between_A": [["Co", 4.883, 7.438, 0.223], ["Si", 0.543, 8.15, 0.519], ["Si", 3.804, 3.178, 0.508], ["Co", 5.97, 3.889, 0.8], ["Si", 1.628, 4.603, 1.093], ["Si", 4.887, 9.569, 1.095], ["Co", 0.55, 0.332, 1.391], ["Si", 2.717, 1.044, 1.677], ["Si", 5.969, 6.019, 1.674], ["Co", 1.628, 6.73, 1.969], ["Si", 3.8, 7.436, 2.258], ["Si", 0.551, 2.47, 2.24], ["Co", 2.721, 3.186, 2.532], ["Si", 4.885, 3.895, 2.826], ["Si", 1.631, 8.856, 2.847], ["Co", 3.805, 9.566, 3.128], ["Si", 5.979, 0.325, 3.419], ["Si", 2.711, 5.313, 3.428], ["Co", 4.884, 6.015, 3.709], ["Si", 0.545, 6.719, 4.003], ["Si", 3.814, 1.762, 3.966], ["Co", 5.978, 2.481, 4.261], ["Si", 1.629, 3.203, 4.549], ["Si", 4.883, 8.142, 4.588], ["Co", 0.552, 8.835, 4.893], ["Si", 2.725, 9.56, 5.156], ["Si", 5.966, 4.605, 5.17], ["Co", 1.624, 5.311, 5.473], ["Si", 3.802, 6.008, 5.74], ["Si", 0.588, 1.052, 5.661], ["Co", 2.731, 1.795, 5.981], ["Si", 4.893, 2.507, 6.281], ["Si", 1.609, 7.424, 6.383], ["Co", 3.798, 8.116, 6.634], ["Si", 2.715, 3.907, 6.921], ["Si", 5.981, 8.806, 6.923], ["Co", 4.892, 4.622, 7.232], ["Si", 3.85, 0.351, 7.351], ["Si", 0.563, 5.308, 7.52], ["Co", 6.009, 1.046, 7.646], ["Si", 1.625, 1.829, 7.985], ["Si", 4.846, 6.729, 8.143], ["Co", 0.524, 7.396, 8.506], ["Si", 6.025, 3.162, 8.593], ["Si", 2.708, 8.107, 8.646], ["Co", 1.66, 3.92, 9.03], ["Si", 0.535, 9.609, 9.157], ["Si", 3.828, 4.58, 9.23], ["Co", 2.73, 0.378, 9.311], ["Si", 4.903, 1.062, 9.616], ["Si", 1.593, 5.991, 9.989], ["Co", 3.741, 6.746, 10.317], ["Si", 2.764, 2.435, 10.369], ["Si", 5.963, 7.458, 10.492], ["Co", 5.019, 3.058, 10.647], ["Si", 3.902, 9.0, 10.676], ["Si", 0.651, 3.865, 11.109], ["Co", 5.976, 9.716, 11.2], ["Si", 1.734, 0.338, 11.306], ["Si", 4.972, 5.211, 11.371], ["Co", 0.442, 5.873, 12.508], ["Si", 2.713, 6.394, 12.517], ["Si", 0.652, 8.225, 12.518], ["Co", 1.751, 2.385, 12.522], ["Co", 2.867, 8.592, 12.526], ["Si", 3.875, 3.161, 12.531], ["Si", 6.014, 1.743, 12.763], ["Si", 4.946, 5.272, 13.661], ["Si", 1.741, 0.357, 13.73], ["Co", 6.036, 9.631, 13.886], ["Si", 0.624, 3.87, 13.935], ["Si", 3.933, 9.033, 14.362], ["Co", 4.963, 3.18, 14.446], ["Si", 5.958, 7.428, 14.554], ["Co", 3.698, 6.795, 14.702], ["Si", 2.75, 2.483, 14.688], ["Si", 1.576, 6.021, 15.051], ["Si", 4.955, 1.11, 15.351], ["Co", 2.76, 0.424, 15.711], ["Si", 3.794, 4.654, 15.828], ["Si", 0.567, 9.644, 15.909], ["Co", 1.63, 3.964, 16.017], ["Si", 2.705, 8.153, 16.391], ["Si", 6.009, 3.205, 16.461], ["Co", 0.521, 7.421, 16.55], ["Si", 4.834, 6.773, 16.893], ["Si", 1.632, 1.864, 17.043], ["Co", 6.013, 1.089, 17.374], ["Si", 0.553, 5.342, 17.54], ["Si", 3.86, 0.394, 17.677], ["Co", 4.879, 4.672, 17.823], ["Si", 5.979, 8.849, 18.117], ["Si", 2.706, 3.946, 18.118], ["Co", 3.793, 8.16, 18.406], ["Si", 1.607, 7.464, 18.665], ["Si", 4.892, 2.546, 18.755], ["Co", 2.729, 1.831, 19.053], ["Si", 0.581, 1.092, 19.369], ["Si", 3.794, 6.056, 19.309], ["Co", 1.621, 5.35, 19.575], ["Si", 5.961, 4.647, 19.876], ["Si", 2.723, 9.603, 19.88], ["Co", 0.549, 8.878, 20.148], ["Si", 4.88, 8.185, 20.451], ["Si", 1.631, 3.24, 20.489], ["Co", 5.979, 2.522, 20.777], ["Si", 3.813, 1.805, 21.069], ["Si", 0.544, 6.761, 21.039], ["Co", 4.882, 6.059, 21.334], ["Si", 2.709, 5.354, 21.616], ["Si", 5.978, 0.369, 21.62], ["Co", 3.804, 9.61, 21.909], ["Si", 1.63, 8.898, 22.193], ["Si", 4.884, 3.935, 22.212], ["Co", 2.72, 3.226, 22.508], ["Si", 0.55, 2.511, 22.8], ["Si", 3.797, 7.481, 22.783], ["Co", 1.628, 6.772, 23.073], ["Si", 5.969, 6.061, 23.366], ["Si", 2.716, 1.085, 23.362], ["Co", 0.549, 0.374, 23.65], ["Si", 4.887, 9.611, 23.943], ["Si", 1.625, 4.644, 23.949], ["Co", 5.966, 3.931, 24.241], ["Si", 3.802, 3.219, 24.532], ["Si", 0.543, 8.191, 24.521]], "upper_crystal": {"fills_the_heights_above_A": 24.671, "vectors_A": [[6.5102, 0.0, 0.0], [0.0, 9.9445, 0.0], [-1.085, 3.5516, 0.58]], "atoms_A": [["Co", 1.627, 13.873, 16.116], ["Si", 1.627, 11.742, 16.986], ["Si", 1.627, 7.48, 18.726]]}}, "notes_on_the_results": {"doubts": ["The bicrystal in which it was searched was distorted even in its grains' middles, so thicker grains may have another form."]}, "run_times": ["r²SCAN relaxation between two leads, in our DFT code (198 atoms): 241 s on 32 vCPUs (AMD EPYC).", "r²SCAN transmission in our DFT code, in which at least one calculation stopped for want of memory: 623 s on 32 vCPUs (AMD EPYC).", "r²SCAN transmission in our DFT code (282 atoms): 388 s on one H100.", "PBEsol transmission in our DFT code (282 atoms): 5,991 s on 32 vCPUs (Intel Xeon).", "LAK transmission in our DFT code, in which at least one calculation stopped for want of memory: 616 s on 32 vCPUs (Intel Xeon).", "LAK transmission in our DFT code (282 atoms): 318 s on one H100."]}